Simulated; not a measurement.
{"formula": "FeVO4", "space_group": "Pnc2", "property": "magnetocrystalline anisotropy and orbital moments", "method": {"name": "r²SCAN with spin–orbit coupling, in the projected form, by second variation, without the spins' canting", "program": "dft", "known_error": "On insulators with first-row d³ or high-spin d⁵ ions in our tests, it missed the measured anisotropy by up to 0.35 meV per magnetic atom. On eight of those in the DFT code, second variation missed by up to 0.13 meV, which was half of that crystal's measured value, and gave the wrong sign for one with a tiny anisotropy. r²SCAN has no unique form for spins that can tilt. On 60 random magnets with small cells, in the DFT code but with older PAW data and coarser k-meshes, the spin–orbit part in its multicollinear form, which we trust less, differed from the projected form's by a median of 21%, and had the other sign for 6."}, "notes": ["These values belong to the calculated collinear order, which may well not be the real one, and another order would have others.", "In the calculated order, spins are opposed in all of the Fe–Fe pairs at 3.58 Å and in none at 4.47 Å. The real crystal's pattern can be another.", "The anisotropy is for 0 K, and includes the dipolar energy. We haven't tested the orbital moments against measurements.", "An element's sites are numbered as they come in the structure.", "The remaining notes are on the crystal's structure and ground state.", "In our tests on oxides, the gap in r²SCAN with a U missed measured ones by 0.5 eV on average, and was about as often too wide as too narrow.", "r²SCAN+U can choose the wrong magnetic order, or give one to a crystal that really has none."], "caution": "The crystal's structure or ground state is in some doubt; see the notes after the results.", "structure": {"cell": {"a": 4.815, "b": 4.469, "c": 5.604}, "sites": [["Fe", "2a", 0, 0, 0], ["V", "2b", 0.5, 0, 0.3571], ["O", "4c", 0.1881, 0.2143, 0.2801], ["O", "4c", 0.3429, 0.7465, 0.5428]], "relaxed_in": "r²SCAN+U (U = 2.5 eV on Fe and 1 eV on V)", "starting_structure": "a calculated one from the Open Quantum Materials Database"}, "values": {"anisotropy_constant_MJ_per_m3": 0.16, "anisotropy_energy_meV_per_magnetic_atom": 0.061, "easy_axis": "a", "hard_axis": "c", "direction_is_clear_of_the_known_error": false, "orbital_moments_μB": {"spins along a": {"Fe": 0.016}, "spins along b": {"Fe": 0.015}}}, "ground_state": {"method": "r²SCAN+U", "program": "dft", "energy_above_hull_meV_per_atom": 33, "magnetic_order": "antiferromagnetic"}, "notes_on_the_results": {"notes": ["Spin–orbit coupling is added to the collinear state by second variation. In r²SCAN the spin moments within atomic spheres are Fe ±3.84, V ±0.08, O2 ±0.06 μB. This calculation leaves out the U, so its moments and gap differ from the ground state's. Without spin–orbit coupling, and on a rough k-mesh, the gap is about 1.4 eV.", "The easiest direction comes out as a. Spins along b cost 0.061 meV per magnetic atom more, and along c, the hardest, 0.119. The barrier between the first two is K = 0.163 MJ/m³, to within about 0.013 from the k-points and their smearing. In our tests on insulators semilocal functionals have missed by as much as this K, so which direction is easiest is in some doubt.", "In meV per magnetic atom, the energy along b less that along a is made of +0.0344 from spin–orbit coupling in second variation and +0.0268 from the dipolar fields between the atoms (without a sample's shape). Half the change in each element's spin–orbit energy is Fe +0.0298, V +0.0001, O +0.0046. That splits what two elements cause together equally between them, and would add up to the first part if second order were exact.", "Orbital moments are means over a site's atoms, projected on orthogonalised (Löwdin) atomic orbitals, in second variation, and positive where parallel to the atom's spin.", "The dipolar part is summed over the spin density of the run without spin–orbit coupling. It leaves out each atom's field on itself, taking an atom to be all the points that lie nearest to it. With touching spheres as the atoms, it would be +0.0239 meV per magnetic atom, in place of +0.0268.", "In its projected form, r²SCAN sees the spin density only along the direction that is being tested, so a tilt of the spins away from that direction has no exchange field. Symmetry lets the spins cant when they lie along some of these directions. The projected form leaves out the energy of that canting, which can exceed the whole anisotropy, and reverse its sign. Second variation in the multicollinear form, which includes canting but can also give an ion a false anisotropy, above all one of spin ½, would make the whole energy along b less that along a +0.095 meV per magnetic atom, in place of +0.061.", "The finest k-mesh has 720 points, with a smearing of 0.05 eV. The directions are compared by their free energies at that smearing. The PAW data and the cutoff, of 594 eV, are the defaults of the DFT code.", "The remaining notes are on the crystal's structure and ground state.", "Another structure of this formula, a measured one (COD 1525160) in space group P-1, lies 33 meV per atom below the crystal."]}, "run_times": {"this_property": ["r²SCAN single point (12 atoms, 90 k-points, spin-polarised): 23 s on 4 vCPUs (Intel Xeon).", "NumPy and SciPy, dipolar sum over the spin density: 7 s on 4 vCPUs (Intel Xeon).", "r²SCAN single point with force-theorem magnetic anisotropy, continued from the converged state, 2 runs (12 atoms, 90 k-points, 720-point k-mesh for the non-self-consistent bands, spin-polarised): 3.4 to 4.8 min each on 4 vCPUs (Intel Xeon).", "Together these used 35 vCPU-minutes."]}}